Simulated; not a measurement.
{"molecule": "CoCl(CO)", "what": "How carbonylchlorocobalt ionises, takes up an electron and breaks into ions, in the gas", "formula": "CClCoO", "ligands": {"CO": "carbonyl"}, "about": "Each species is calculated as one molecule in vacuum, in its lowest form found. Molecules are chosen to fill series, and some have never been made.", "series": ["The ions of MCl(CO), in the gas", "The ions of Co(CO)X, in the gas", "The ions of CoCl(CO)ₙ, in the gas", "Ions by the loss of Cl from MCl(CO), in the gas", "Ions by the loss of X from Co(CO)X, in the gas", "Ions by the loss of Cl from CoCl(CO)ₙ, in the gas", "Ions by the loss of CO from MCl(CO), in the gas", "Ions by the loss of CO from Co(CO)X, in the gas", "Ions by the loss of CO from CoCl(CO)ₙ, in the gas"], "method": {"program": "PySCF 2.15.1, with density fitting. Our own code converges most of its orbitals, by direct minimisation, moves the atoms, and does some of its sums in a faster order.", "structures": "Relaxed in ωB97X-D3(BJ) and def2-TZVP (def2-SVP on C and H past 12 atoms), with core potentials beyond Kr, and with diffuse s and p functions for an anion. Differences of its forces gave the harmonic vibrations. Hirshfeld's charges and spins rest on spherical, spin-restricted Hartree–Fock atoms in their ground configurations, with fractional fillings.", "search": "A neutral's shapes, conformers and spins were searched with the learned potential OrbMol-v2, and then with DFT. Each ion was relaxed in its likely spins, first in def2-SVP, from the neutral's structure, from forms that the potential proposed and, with up to 8 atoms, from stretched and bent ones. It's the lowest form that any start reached, even if its bonds changed. Other isomers weren't searched for, and may lie lower.", "energies": "Differences of single points on those structures, with all electrons and scalar relativity (X2C), in x2c-TZVPPall with diffuse s, p and d functions (on H, x2c-TZVPall with a diffuse s). Each electronic state is the lowest found in ωB97X-D3(BJ), and the other methods start from it. Open shells are unrestricted, and so is a singlet where that was found to lower it. The main method is ωB97M-V, whose VV10 term is added after convergence, and B2GP-PLYP is a double hybrid. Each species has the spin that is lowest in ωB97M-V, unless all three other functionals put another lower. PBE0, and r²SCAN more so, tend to spread a hole or an extra electron too widely, which makes such ions too stable. An anion counts only if it holds its electron, in ωB97M-V and at its own structure, since the energy of one that doesn't depends on the basis.", "CCSD(T)": "On BHandHLYP's determinant of the same state, in x2c-QZVPPall with diffuse s to f functions (on H, x2c-TZVPPall with diffuse s and p). The empty orbitals are cut to the natural ones with fillings over about 10⁻⁴, and MP2 adds the rest. The valence is correlated, with the outer core of groups 1 to 12 and the filled d shell of groups 13 and 14. It isn't extrapolated to a complete basis.", "shared_terms": "Every method's value includes the same spin–orbit shift, from two-component X2C with Boettger's screening, in a split-valence basis, with 30% exact and 70% non-collinear Slater exchange, whose spin part is scaled where a transition metal's spin would otherwise change. In tests that scaling itself lowered a state by up to 0.14 eV (2% of an ionisation energy), and which states had it isn't recorded. The shift can also miss much of a degenerate level's lowering, which matters most in small radicals of heavy metals. Adiabatic values and thresholds are for 0 K, with the same unscaled zero-point energies. Vertical ones have none. An affinity is positive where the anion lies below the neutral.", "neutrals_whose_search_was_refined_in_PBE0-D3(BJ)_in_dft": ["CoCl", "CO"]}, "checks_against_measurements": ["On 24 measured vertical ionisation energies of transition metals' compounds (d⁰ and d¹⁰ halides and oxides, metallocenes and two carbonyls), ωB97M-V is off by a mean of 0.22 eV (2.3%), which passes the limit of 5% that was set beforehand, as do its trends. It had no case like this one, so this counts as unchecked.", "On 23 measured adiabatic ionisation energies of transition metals' compounds (small oxides, carbonyls, Cp compounds and three monofluorides), ωB97M-V is off by a mean of 0.22 eV (2.9%), which passes the limit of 5% that was set beforehand, as do its trends. It had no case like this one, so this counts as unchecked.", "On 36 measured adiabatic electron affinities of transition metals' compounds (mostly oxides and carbonyls, with only two halides), ωB97M-V is off by a mean of 0.20 eV (9.8%), which passes the limit of 12% that was set beforehand, as do its trends. It had no case like this one, so this counts as unchecked.", "On 14 measured vertical detachment energies (two thirds of them of metal halides' closed-shell anions), ωB97M-V is off by a mean of 0.13 eV (2.7%), but that is too few to judge. It gave no value for 1 more. Its mean signed error is -2.0%, and its largest is 0.22 eV. Its differences between related molecules are 17% off, and 5 of the 5 that are clearly not zero have the right sign. The other methods' mean errors are PBE0-D3(BJ) 11.1% on 14, r²SCAN-D4 15.0% on 14, B2GP-PLYP-D3(BJ) 5.4% on 14, CCSD(T) 1.2% on 14.", "On 16 measured thresholds of dissociative ionisation (of halomethanes, three hydrides and three carbonyls), ωB97M-V is off by a mean of 0.25 eV (2.1%), which passes the limit of 3% that was set beforehand, as do its trends. It had no case like this one, so this counts as unchecked.", "Vertical affinities and the other thresholds have no check of their own."], "check_of_the_search": "120 of these molecules, of up to 25 atoms, were drawn at random and calculated again from other starts, with twice the search. Of 63 main-group ones, 59 kept their ionisation energies and adiabatic affinity within 0.05 eV (about 0.5% of an ionisation energy), and in 1 a value changed by over 0.2 eV or only one search found the ion. Of 57 with a transition metal, 54 kept their ionisation energies and adiabatic affinity within 0.05 eV (about 0.5% of an ionisation energy), and in none a value changed by over 0.2 eV or only one search found the ion.", "check_in_a_second_code": "Psi4 1.11 repeated ωB97M-V's single points for 56 small molecules drawn at random, from its own first guess and with no search for the electronic state. Of 99 adiabatic ionisation energies and affinities, 88 agree within 0.02 eV (about 0.2% of an ionisation energy, or 1% of an affinity), and 9 differ by over 0.1 eV. In 8 of those Psi4's total energies are the higher, as they would be if it stopped in a higher state. The median difference is 0.3 meV. ", "doubts": ["Some of these results are doubtful; see the notes after them."], "ionisation": {"vertical_ionisation_energy": {"eV": {"ωB97M-V": 9.24, "PBE0-D3(BJ)": 9.22, "r²SCAN-D4": 9.35, "B2GP-PLYP-D3(BJ)": 9.76, "CCSD(T)": 9.31}, "agreement": "They agree on its sign, and span 0.54 eV (6% of ωB97M-V's).", "of_which_eV": {"spin–orbit": -0.02}}, "adiabatic_ionisation_energy": {"eV": {"ωB97M-V": 8.76, "PBE0-D3(BJ)": 8.86, "r²SCAN-D4": 9.2, "B2GP-PLYP-D3(BJ)": 9.27, "CCSD(T)": 8.89}, "agreement": "They agree on its sign, and span 0.51 eV (6% of ωB97M-V's).", "of_which_eV": {"zero-point": -0.01, "spin–orbit": -0.01}}, "the_ion's_relaxation_from_the_neutral's_structure_in_ωB97M-V_eV": -0.47, "the_orbital_that_is_emptied_in_ωB97M-V": {"percent_on": {"Co 3d": 62, "Cl 3p": 25, "C 2p": 6, "O 2p": 5}, "rms_radius_Å": 1.6, "without_that_electron_it_is_a": "quartet"}}, "attachment": {"vertical_electron_affinity": {"eV": {"ωB97M-V": 1.38, "PBE0-D3(BJ)": 1.39, "r²SCAN-D4": 1.68, "B2GP-PLYP-D3(BJ)": 0.76, "CCSD(T)": 1.66}, "agreement": "They agree on its sign, and span 0.92 eV (67% of ωB97M-V's).", "of_which_eV": {"spin–orbit": 0.0}}, "adiabatic_electron_affinity": {"eV": {"ωB97M-V": 1.63, "PBE0-D3(BJ)": 1.65, "r²SCAN-D4": 1.99, "B2GP-PLYP-D3(BJ)": 1.21, "CCSD(T)": 1.99}, "agreement": "They agree on its sign, and span 0.78 eV (48% of ωB97M-V's).", "of_which_eV": {"zero-point": 0.0, "spin–orbit": 0.0}}, "anion's_vertical_detachment_energy": {"eV": {"ωB97M-V": 1.89, "PBE0-D3(BJ)": 1.85, "r²SCAN-D4": 2.1, "B2GP-PLYP-D3(BJ)": 1.36, "CCSD(T)": 2.12}, "agreement": "They agree on its sign, and span 0.76 eV (40% of ωB97M-V's).", "of_which_eV": {"spin–orbit": 0.0}}, "the_ion's_relaxation_from_the_neutral's_structure_in_ωB97M-V_eV": -0.25, "the_extra_electron's_orbital_in_the_relaxed_anion_in_ωB97M-V": {"percent_on": {"Co 3d": 63, "Co 4s": 34}, "rms_radius_Å": 1.4, "without_that_electron_it_is_a": "triplet"}}, "breaking": {"a_threshold_is": "The least energy that an electron has to bring, for two parts at rest in their lowest forms. An ion can appear later than that, since no barrier or rate of breaking is calculated, and attachment happens only at the molecule's resonances, which aren't calculated either. A negative threshold means that the step gives out energy. To break a bond into neutrals or an ion pair, an electron usually has to excite the molecule first, which can take several eV more than the energy given. Only the breaks that are listed were calculated, and another, such as one within a ligand or the loss of H2 or HX, may need less.", "breaks": [{"parts": [{"species": "Co(CO)", "name": "carbonylcobalt", "spins": {"Co(CO)": "doublet", "Co(CO)⁺": "triplet", "Co(CO)⁻": "triplet"}, "in_ωB97M-V_eV": {"adiabatic ionisation energy": 6.61, "adiabatic electron affinity": 0.61}}, {"species": "Cl", "name": "chlorine atom", "spins": {"Cl": "doublet", "Cl⁺": "triplet", "Cl⁻": "singlet"}, "in_ωB97M-V_eV": {"adiabatic ionisation energy": 12.99, "adiabatic electron affinity": 3.59}}], "thresholds": [{"bond dissociation energy at 0 K": "CoCl(CO) → Co(CO) + Cl", "eV": {"ωB97M-V": 4.72, "PBE0-D3(BJ)": 4.74, "r²SCAN-D4": 4.69, "B2GP-PLYP-D3(BJ)": 4.9, "CCSD(T)": 4.64}, "agreement": "They agree on its sign, and span 0.26 eV (6% of ωB97M-V's).", "of_which_eV": {"zero-point": -0.04, "spin–orbit": -0.04}}, {"dissociative ionisation": "e⁻ + CoCl(CO) → Co(CO)⁺ + Cl + 2 e⁻", "eV": {"ωB97M-V": 11.34, "PBE0-D3(BJ)": 11.53, "r²SCAN-D4": 11.97, "B2GP-PLYP-D3(BJ)": 11.55, "CCSD(T)": 11.59}, "agreement": "They agree on its sign, and span 0.63 eV (6% of ωB97M-V's).", "of_which_eV": {"zero-point": -0.04, "spin–orbit": -0.04}, "dissociation_energy_of_CoCl(CO)⁺_into_these_in_ωB97M-V_eV": 2.58}, {"dissociative ionisation": "e⁻ + CoCl(CO) → Co(CO) + Cl⁺ + 2 e⁻", "eV": {"ωB97M-V": 17.71, "PBE0-D3(BJ)": 17.72, "r²SCAN-D4": 17.72, "B2GP-PLYP-D3(BJ)": 17.79, "CCSD(T)": 17.55}, "agreement": "They agree on its sign, and span 0.24 eV (1% of ωB97M-V's).", "of_which_eV": {"zero-point": -0.04, "spin–orbit": -0.01}, "dissociation_energy_of_CoCl(CO)⁺_into_these_in_ωB97M-V_eV": 8.95}, {"dissociative attachment": "e⁻ + CoCl(CO) → Co(CO)⁻ + Cl", "eV": {"ωB97M-V": 4.11, "PBE0-D3(BJ)": 3.93, "r²SCAN-D4": 3.69, "B2GP-PLYP-D3(BJ)": 4.1, "CCSD(T)": 3.68}, "agreement": "They agree on its sign, and span 0.43 eV (10% of ωB97M-V's).", "of_which_eV": {"zero-point": -0.06, "spin–orbit": -0.04}, "dissociation_energy_of_CoCl(CO)⁻_into_these_in_ωB97M-V_eV": 5.74}, {"dissociative attachment": "e⁻ + CoCl(CO) → Co(CO) + Cl⁻", "eV": {"ωB97M-V": 1.14, "PBE0-D3(BJ)": 1.22, "r²SCAN-D4": 1.12, "B2GP-PLYP-D3(BJ)": 1.4, "CCSD(T)": 1.12}, "agreement": "They agree on its sign, and span 0.28 eV (25% of ωB97M-V's).", "of_which_eV": {"zero-point": -0.04, "spin–orbit": 0.0}, "dissociation_energy_of_CoCl(CO)⁻_into_these_in_ωB97M-V_eV": 2.77}, {"ion pair": "e⁻ + CoCl(CO) → Co(CO)⁺ + Cl⁻ + e⁻", "eV": {"ωB97M-V": 7.75, "PBE0-D3(BJ)": 8.01, "r²SCAN-D4": 8.4, "B2GP-PLYP-D3(BJ)": 8.04, "CCSD(T)": 8.06}, "agreement": "They agree on its sign, and span 0.65 eV (8% of ωB97M-V's).", "of_which_eV": {"zero-point": -0.04, "spin–orbit": 0.0}}]}, {"parts": [{"species": "CoCl", "name": "cobalt monochloride", "spins": {"CoCl": "triplet", "CoCl⁺": "quartet", "CoCl⁻": "quartet"}, "in_ωB97M-V_eV": {"adiabatic ionisation energy": 8.75, "adiabatic electron affinity": 1.36}}, {"species": "CO", "name": "carbon monoxide", "spins": {"CO": "singlet", "CO⁺": "doublet"}, "in_ωB97M-V_eV": {"adiabatic ionisation energy": 14.21}, "notes": ["No form of CO⁻ was found that holds its electron and lies less than 1 eV above CO, in ωB97X-D3(BJ) and without zero-point energy."]}], "thresholds": [{"bond dissociation energy at 0 K": "CoCl(CO) → CoCl + CO", "eV": {"ωB97M-V": 1.56, "PBE0-D3(BJ)": 1.95, "r²SCAN-D4": 2.33, "B2GP-PLYP-D3(BJ)": 2.66, "CCSD(T)": 2.02}, "agreement": "They agree on its sign, and span 1.10 eV (71% of ωB97M-V's).", "of_which_eV": {"zero-point": -0.08, "spin–orbit": -0.09}}, {"dissociative ionisation": "e⁻ + CoCl(CO) → CoCl⁺ + CO + 2 e⁻", "eV": {"ωB97M-V": 10.31, "PBE0-D3(BJ)": 10.54, "r²SCAN-D4": 11.03, "B2GP-PLYP-D3(BJ)": 10.92, "CCSD(T)": 10.57}, "agreement": "They agree on its sign, and span 0.72 eV (7% of ωB97M-V's).", "of_which_eV": {"zero-point": -0.07, "spin–orbit": 0.0}, "dissociation_energy_of_CoCl(CO)⁺_into_these_in_ωB97M-V_eV": 1.55}, {"dissociative ionisation": "e⁻ + CoCl(CO) → CoCl + CO⁺ + 2 e⁻", "eV": {"ωB97M-V": 15.78, "PBE0-D3(BJ)": 15.93, "r²SCAN-D4": 16.16, "B2GP-PLYP-D3(BJ)": 16.69, "CCSD(T)": 16.02}, "agreement": "They agree on its sign, and span 0.91 eV (6% of ωB97M-V's).", "of_which_eV": {"zero-point": -0.07, "spin–orbit": -0.09}, "dissociation_energy_of_CoCl(CO)⁺_into_these_in_ωB97M-V_eV": 7.02}, {"dissociative attachment": "e⁻ + CoCl(CO) → CoCl⁻ + CO", "eV": {"ωB97M-V": 0.21, "PBE0-D3(BJ)": 0.49, "r²SCAN-D4": 0.76, "B2GP-PLYP-D3(BJ)": 0.96, "CCSD(T)": 0.44}, "agreement": "They agree on its sign, and span 0.75 eV (357% of ωB97M-V's).", "of_which_eV": {"zero-point": -0.09, "spin–orbit": 0.0}, "dissociation_energy_of_CoCl(CO)⁻_into_these_in_ωB97M-V_eV": 1.83}, {"ion pair": "e⁻ + CoCl(CO) → CoCl⁻ + CO⁺ + e⁻", "eV": {"ωB97M-V": 14.42, "PBE0-D3(BJ)": 14.46, "r²SCAN-D4": 14.6, "B2GP-PLYP-D3(BJ)": 14.99, "CCSD(T)": 14.44}, "agreement": "They agree on its sign, and span 0.57 eV (4% of ωB97M-V's).", "of_which_eV": {"zero-point": -0.08, "spin–orbit": 0.0}}]}], "notes": ["In ωB97M-V the lowest dissociative ionisation here is e⁻ + CoCl(CO) → CoCl⁺ + CO + 2 e⁻, at 10.31 eV. It's the lowest in the other methods too.", "In ωB97M-V the lowest dissociative attachment here is e⁻ + CoCl(CO) → CoCl⁻ + CO, at 0.21 eV. It's the lowest in the other methods too."]}, "structures": [{"species": "CoCl(CO)", "spin": "triplet", "⟨S²⟩_in_ωB97M-V": 2.04, "spins_relaxed": ["singlet", "triplet"], "starts_relaxed": {"by the learned potential": 38, "by DFT": 11}, "in_ωB97X-D3(BJ)": {"parts": [{"part": "Co", "count": 1, "Hirshfeld_charge_e": 0.31, "Hirshfeld_spin": 2.06}, {"part": "Cl", "count": 1, "distances_Å": {"Co–Cl": 2.145}, "Hirshfeld_charge_e": -0.34, "Hirshfeld_spin": 0.02}, {"part": "CO", "count": 1, "distances_Å": {"Co–C": 1.819}, "Hirshfeld_charge_e": 0.03, "Hirshfeld_spin": -0.07}], "angles_degrees": {"C–Co–Cl": [180]}, "zero_point_energy_eV": 0.244, "harmonic_wavenumbers_cm⁻¹": "60 61 355 371 372 519 2196", "atoms_Å": "Co 0.000 0.000 0.000; Cl -1.419 -1.501 -0.577; C 1.202 1.273 0.495; O 1.951 2.065 0.805"}}, {"species": "CoCl(CO)⁺", "spin": "quartet", "⟨S²⟩_in_ωB97M-V": 3.76, "spins_relaxed": ["doublet", "quartet"], "starts_relaxed": {"by the learned potential": 22, "by DFT": 7}, "in_ωB97X-D3(BJ)": {"parts": [{"part": "Co", "count": 1, "Hirshfeld_charge_e": 0.72, "Hirshfeld_spin": 2.71}, {"part": "Cl", "count": 1, "distances_Å": {"Co–Cl": 2.051}, "Hirshfeld_charge_e": -0.05, "Hirshfeld_spin": 0.26}, {"part": "CO", "count": 1, "distances_Å": {"Co–C": 2.084}, "Hirshfeld_charge_e": 0.33, "Hirshfeld_spin": 0.03}], "angles_degrees": {"C–Co–Cl": [168]}, "zero_point_energy_eV": 0.231, "harmonic_wavenumbers_cm⁻¹": "35 254 279 283 510 2371", "atoms_Å": "Co 0.000 0.000 0.000; Cl -1.421 -1.274 -0.751; C 1.325 1.551 0.426; O 2.022 2.389 0.644"}}, {"species": "CoCl(CO)⁻", "spin": "doublet", "⟨S²⟩_in_ωB97M-V": 0.95, "spins_relaxed": ["doublet", "quartet"], "starts_relaxed": {"by the learned potential": 28, "by DFT": 8}, "in_ωB97X-D3(BJ)": {"parts": [{"part": "Co", "count": 1, "Hirshfeld_charge_e": -0.17, "Hirshfeld_spin": 1.33}, {"part": "Cl", "count": 1, "distances_Å": {"Co–Cl": 2.184}, "Hirshfeld_charge_e": -0.46, "Hirshfeld_spin": 0.02}, {"part": "CO", "count": 1, "distances_Å": {"Co–C": 1.684}, "Hirshfeld_charge_e": -0.37, "Hirshfeld_spin": -0.34}], "angles_degrees": {"C–Co–Cl": [180]}, "zero_point_energy_eV": 0.248, "harmonic_wavenumbers_cm⁻¹": "85 87 318 476 477 603 1956", "atoms_Å": "Co 0.000 0.000 0.000; Cl -1.428 -1.509 -0.674; C 1.101 1.165 0.519; O 1.867 1.976 0.880"}}], "notes_on_the_results": {"doubts": ["ωB97M-V is 0.46 eV from CCSD(T) for CoCl(CO) → CoCl + CO (and over 0.35 eV for the adiabatic electron affinity and 1 more threshold), so the main value is unsure.", "The double hybrid lies 0.62 eV outside the other functionals' range for the vertical electron affinity. Either side may be wrong, as where one determinant describes a species badly.", "In ωB97M-V, CoCl(CO)⁻ is a mixture of spins (⟨S²⟩ is 0.95, against 0.75 for a pure doublet), and no energy is corrected for that.", "In ωB97M-V, Co(CO) is a mixture of spins (⟨S²⟩ is 0.99, against 0.75 for a pure doublet), and no energy is corrected for that.", "In ωB97M-V, Co(CO)⁻ is a mixture of spins (⟨S²⟩ is 2.25, against 2.00 for a pure triplet), and no energy is corrected for that.", "In the reference determinant of CCSD(T), CoCl is a mixture of spins (⟨S²⟩ is 2.62, against 2.00 for a pure triplet), which makes CCSD(T) and B2GP-PLYP-D3(BJ) less sure.", "In B2GP-PLYP-D3(BJ), CoCl slid away from the electronic state that it started in.", "In ωB97M-V, CoCl(CO)⁻ at the neutral's structure is a mixture of spins (⟨S²⟩ is 1.02, against 0.75 for a pure doublet), and no energy is corrected for that."]}, "run_times": ["search over shapes, conformers and spins, with the learned potential OrbMol-v2, 2 runs (3 to 4 atoms): 10 to 24 s each on 4 vCPUs (AMD EPYC).", "ωB97X-D3(BJ) relaxations of a neutral species, with its vibrations, and its single points in four functionals and with spin–orbit coupling, and its ions at that structure, its Hartree–Fock orbitals and its dipole in small fields, in PySCF, 5 runs (1 to 4 atoms): 20 to 979 s each on 4 vCPUs (AMD EPYC).", "CCSD(T) in a quadruple-zeta basis, in PySCF, 6 runs (4 atoms): 414 to 628 s each on 16 vCPUs (AMD EPYC, Intel Xeon).", "search over the ions' shapes, conformers and spins, with the learned potential OrbMol-v2, 2 runs (3 to 4 atoms): 14 to 27 s each on 4 vCPUs (AMD EPYC).", "ωB97X-D3(BJ) relaxations of a cation, with its vibrations, and its single points in four functionals and with spin–orbit coupling, in PySCF, 5 runs (1 to 4 atoms): 14 to 561 s each on 4 vCPUs (AMD EPYC).", "ωB97X-D3(BJ) relaxations of an anion, with its vibrations, and its single points in four functionals and with spin–orbit coupling, in PySCF, 4 runs (1 to 4 atoms): 13 to 682 s each on 4 vCPUs (AMD EPYC).", "CCSD(T) in a quadruple-zeta basis, in PySCF, 9 runs (2 to 3 atoms): 70 to 196 s each on 8 vCPUs (AMD EPYC, Intel Xeon).", "CCSD(T) in a quadruple-zeta basis, in PySCF, 5 runs (1 to 2 atoms): 6 to 11 s each on 4 vCPUs (AMD EPYC).", "ωB97X-D3(BJ) relaxations of an anion, in PySCF (2 atoms): 14 s on 4 vCPUs (AMD EPYC)."]}